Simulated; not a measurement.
{"formula": "Na5Hf2F13", "space_group": "C2/m", "property": "point defect", "of": {"defect": "interstitial Na"}, "method": {"name": "r²SCAN supercell at one k-point, searched from several starting structures in PBEsol, corrected for its size, and set against HSE06's band edges", "program": "VASP 6.6.1, with our DFT code for the band edges and the permittivity, and pydefect 0.10.1 for the correction"}, "notes": ["Charges from +1 to −3 were calculated, in a supercell of 60 atoms whose images lie 9.9 Å apart. There, at one mean-value k-point, away from Γ, VASP relaxed eleven defect structures with PBEsol, and then, with r²SCAN, the best at each charge that the defect held. A relaxation stops, often at its first step in the second functional, once it is predicted to gain under 4 meV more in the first or 8 meV in the second, and that gain is counted. One that runs out of steps may have up to 50 meV left. The size correction (after Kumagai and Oba) uses a static permittivity of 5.8 to 6.8 by axis.", "Only its likeliest places were calculated, so a lower one may have been missed. Only the nearest neighbours are listed, so longer bonds may be left out.", "The remaining notes are on the crystal's structure and ground state.", "The gap of a halide in r²SCAN is typically 25 to 35% too narrow, by our tests."], "caution": "Some of these results are doubtful; see the notes after them.", "values": {"stable_charges": null, "transition_levels": null, "formation_energy_with_fermi_level_at_valence_band_top_eV": null, "formation_energy_with_fermi_level_in_mid_gap_eV": null}, "structure": {"cell": {"a": 11.526, "b": 5.476, "c": 8.376, "beta": 97.25}, "sites": [["Na", "2a", 0, 0, 0], ["Na", "4i", 0.164, 0, 0.4278], ["Na", "4i", 0.2777, 0, 0.8456], ["Hf", "4i", 0.4268, 0, 0.2558], ["F", "2d", 0, 0.5, 0.5], ["F", "8j", 0.0619, 0.2618, 0.2498], ["F", "8j", 0.1337, 0.2741, 0.9303], ["F", "8j", 0.1814, 0.2624, 0.6429]], "relaxed_in": "r²SCAN", "starting_structure": "a measured one from the Crystallography Open Database"}, "ground_state": {"method": "r²SCAN", "program": "our DFT code", "energy_above_hull_meV_per_atom": 0, "magnetic_order": "none"}, "notes_on_the_results": {"notes": ["The band edges are HSE06's, by our DFT code, 9.0 eV apart. Aligned by the mean electrostatic potential, HSE06's valence-band top lies 1.06 eV below r²SCAN's, and its conduction-band bottom 0.36 eV above r²SCAN's, whose gap is 7.60 eV with the supercell's settings. These values leave out spin–orbit coupling, which hardly changes the ground state's gap. Unless it is said below, a deep level stays put while those edges move, so its depth changes by that edge's shift.", "The defect's levels aren't settled, since at a charge of −3 the whole cell rearranged. Started from the same rearrangement, the perfect supercell gains nothing that matters in PBEsol, so the rearrangement is the defect's own, and reaches too far for this cell.", "The study goes on without counting those runs of the defect, so none of the numbers below is settled. As the Fermi level rises through the gap, the defect's charge goes from +1 to 0. (+1/0) lies 6.81 eV above the valence-band top and 2.21 eV below the conduction-band bottom: its electron traps itself on a single Hf (one with 7 F neighbours). That comes from the closed shell's own orbital, counted from the band edge, which avoids the self-interaction that spreads such a carrier. This level moves with that edge, so HSE06's shift is no part of its depth. A missing state could only deepen the donor level.", "At a charge of +1, it has 6 F at 2.18 to 2.56 Å, and one Na atom has moved 0.8 Å away from it. At a charge of 0 the defect has the trapped electron. 85% of its orbital is on one Hf. The Hf's 7 bonds to F, of 2.01 to 2.07 Å, lengthen by between 0.08 and 0.12 Å.", "Formation energy, not settled: −1.38 eV with the Fermi level in mid-gap (−5.89 eV at the valence-band top and 0.91 eV at the conduction-band bottom), under the conditions of growth that favour the defect most, with a chemical potential, counted from the element at 0 K, of −0.58 eV for Na, in equilibrium with elemental Hf and solid NaF from the Materials Project. Under the conditions that favour it least, it costs 4.51 eV more. Where the energy is below zero, the defect would form until it had moved the Fermi level.", "At a charge of 0 the defect can capture a hole from the valence-band top, which frees 6.81 eV. Its luminescence isn't settled, since its levels aren't, so these numbers are only for information. The atoms then move, by 2.5 amu^½ Å in mass-weighted distance, and give 1.52 eV to phonons, so the emission peaks at 5.28 eV. Of that relaxation, 0.62 eV is the correction for the cell's size, mostly for the ions' polarisation beyond it. The motion and its forces are only those within the cell. By the forces that set off that motion, the phonons' mean energy is 58 meV, and so the Huang–Rhys factor is 26. That makes the band 0.70 eV wide at half its height in the cold, and 0.78 eV at 300 K. The two states' parabolas cross 4.6 eV up, which is the classical barrier to capture without light. Any error in HSE06's gap passes into these energies.", "At a charge of −3 at least one starting structure didn't settle, or rearranged the whole cell, and is left out.", "These further numbers aren't settled. Another state at a charge of −3 isn't counted, since the whole cell rearranged. If it is counted, then by r²SCAN's own states, at +1, 0, −1, −2 and −3, without the trapped one, the uncounted state at a charge of −3 misses being stable by 1.17 eV."], "on_the_method": {"known_error": "This sort of defect wasn't checked systematically, but donors' levels deeper than 0.1 eV were 0.4 eV from measured ones on average, and anion vacancies' 0.6 eV; formation energies were 0.5 eV off for Schottky and Frenkel pairs, nearly all in halides, and a like calculation of neutral oxygen vacancies was 0.8 eV off."}}, "run_times": {"this_property": ["Our DFT code, r²SCAN single point (20 atoms, 36 k-points): 10 s on 4 vCPUs (Intel Xeon).", "Our DFT code, HSE06 single point with band energies (20 atoms, 30 k-points, bands at 2 k-points): 86 s on 16 vCPUs (Intel Xeon).", "Our DFT code, r²SCAN single point with band energies (20 atoms, 72 k-points, bands at 4 k-points): 13 s on 4 vCPUs (Intel Xeon).", "Our DFT code, r²SCAN DFPT Γ-point phonons, permittivity and Born charges with their ground state (20 atoms, 36 k-points, further k-points of its own for the field's response): 45 s on 16 vCPUs (Intel Xeon).", "pydefect, finite-size charge corrections, 21 runs: 1 to 3 s each on 4 vCPUs (AMD EPYC), summing to 43 s.", "Its runs, timed or not, include those on the perfect crystal, and any on an element, but not those behind its hull of competing phases."]}}